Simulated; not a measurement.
{"formula": "BaSrTe2", "space_group": "R-3m", "property": "Seebeck coefficient against doping and temperature", "of": {"carriers": "holes"}, "method": {"name": "Boltzmann equation at a constant relaxation time, on HSE06's bands with spin–orbit coupling, as our own script fitted them to its levels and r²SCAN's", "program": "The DFT code and BoltzTraP2 26.3.1", "known_error": "In our only tests with gaps over 1 eV in r²SCAN, on three oxides and TiCoSb, whose gaps reach 2.2 eV, it fell short of all 14 measured coefficients, typically by a third."}, "notes": ["BoltzTraP2 interpolated the bands from 218 k-points that symmetry leaves distinct, and misses further points near the edges by about 1 meV.", "Each mass is that of one parabolic band with as many holes and the same conductivity or Seebeck coefficient.", "The values without an axis are for grains of all orientations side by side.", "While one sign of carrier conducts, the coefficient depends on how the relaxation time changes with energy, and not on its length. The second set of values has scattering in proportion to the density of states, which in doped crystals missed measurements by more, nearly always falling short, and sometimes had the wrong sign.", "The highest power factor is sought among the dopings of 10¹⁷ to 10²¹ per cm³ that give the coefficient the carriers' own sign, and leave the Fermi level within 0.5 eV of the gap.", "Doping only moves the Fermi level in the static crystal's bands, which is crude at 10²¹ per cm³. Phonon drag and polarons are left out, and whether the crystal can be so doped or so heated isn't calculated.", "The remaining notes are on the crystal's structure and ground state.", "The gap in r²SCAN+rVV10 is typically 20 to 30% too narrow, by our tests.", "With spin–orbit coupling a gap in r²SCAN+rVV10 is usually too narrow, so it needn't be nearer the real one than the gap without."], "values": {"net_doping_per_cm3": [1e+18, 1e+19, 1e+20, 1e+21], "seebeck_coefficient_microvolt_per_K": {"300 K": [460, 268, 107, 30], "600 K": [560, 363, 180, 61], "900 K": [620, 422, 232, 90]}, "seebeck_coefficient_with_scattering_by_density_of_states_microvolt_per_K": {"300 K": [390, 204, 65, 3], "600 K": [493, 298, 123, 10], "900 K": [550, 353, 166, 23]}, "seebeck_coefficient_by_axis_microvolt_per_K": {"a": {"300 K": [463, 269, 107, 30], "600 K": [560, 363, 179, 63], "900 K": [620, 422, 232, 94]}, "c": {"300 K": [456, 264, 106, 30], "600 K": [559, 363, 181, 58], "900 K": [619, 422, 232, 82]}}, "conductivity_over_relaxation_time_1e18_per_ohm_m_s": {"300 K": [0.053, 0.53, 5.0, 36], "600 K": [0.049, 0.49, 4.7, 35], "900 K": [0.045, 0.44, 4.3, 33]}, "conductivity_over_relaxation_time_by_axis_1e18_per_ohm_m_s": {"a": {"300 K": [0.053, 0.53, 5.0, 35], "600 K": [0.049, 0.49, 4.7, 34], "900 K": [0.044, 0.44, 4.3, 33]}, "c": {"300 K": [0.055, 0.54, 4.9, 37], "600 K": [0.049, 0.49, 4.7, 36], "900 K": [0.045, 0.45, 4.3, 33]}}, "fermi_level_below_the_valence_band_top_eV": {"300 K": [-0.07, 0.0, 0.1, 0.36], "600 K": [-0.2, -0.08, 0.07, 0.35], "900 K": [-0.36, -0.18, 0.02, 0.33]}, "conductivity_mass_in_electron_masses": {"300 K": [0.53, 0.53, 0.57, 0.79], "600 K": [0.58, 0.58, 0.6, 0.81], "900 K": [0.63, 0.63, 0.66, 0.85]}, "seebeck_mass_in_electron_masses": {"300 K": [0.77, 0.78, 0.84, 1.0], "600 K": [0.83, 0.84, 0.87, 1.0], "900 K": [0.89, 0.89, 0.91, 1.1]}, "highest_power_factor_over_relaxation_time_1e10_W_per_m_K2_s": {"300 K": 5.7, "600 K": 16, "900 K": 29}, "doping_at_that_power_factor_per_cm3": {"300 K": 7e+19, "600 K": 2e+20, "900 K": 4e+20}, "seebeck_coefficient_at_that_power_factor_microvolt_per_K": {"300 K": 126, "600 K": 134, "900 K": 134}, "gap_of_these_bands_eV": 2.03}, "structure": {"cell": {"a": 4.836, "c": 23.716}, "sites": [["Ba", "3a", 0, 0, 0], ["Sr", "3b", 0, 0, 0.5], ["Te", "6c", 0, 0, 0.2457]], "relaxed_in": "r²SCAN+rVV10", "starting_structure": "a calculated one from the Alexandria database"}, "ground_state": {"method": "r²SCAN+rVV10", "program": "dft", "energy_above_hull_meV_per_atom": 7, "magnetic_order": "none"}, "notes_on_the_results": {"notes": ["The bands are r²SCAN's, corrected by a fit to HSE06's own levels at 56 k-points. Near the edges the fit misses a point that is left out of it by about 3 meV, on average.", "The bands have a gap of 2.03 eV, against a gap of 1.73 eV in r²SCAN with spin–orbit coupling.", "Within 0.3 eV of their top, the valence bands have maxima at Γ (one valley) and at Γ (one valley, 0.02 eV lower)."]}, "run_times": {"this_property": ["r²SCAN single point, 2 runs (4 atoms): 6 s (64 k-points) and 8 s (256 k-points) on 4 vCPUs (AMD EPYC).", "r²SCAN single point with band energies, 2 runs (4 atoms, 64 k-points): 7 s (bands at 9 k-points) and 10 s (bands at 48 k-points) on 4 vCPUs (AMD EPYC).", "r²SCAN+SOC single point with band energies, 4 runs (4 atoms, 64 k-points): from 9 s (bands at 6 k-points) to 18 s (bands at 35 k-points) on 4 vCPUs (AMD EPYC), summing to 49 s.", "r²SCAN+SOC single point with band energies, 2 runs (4 atoms, 64 k-points): 12 s (bands at 99 k-points) and 14 s (bands at 102 k-points) on 16 vCPUs (AMD EPYC).", "Gaussian-process model of a hybrid's correction to the bands, 3 runs: 1 s each on 4 vCPUs, summing to 3 s.", "HSE06+SOC single point with band energies, 2 runs (4 atoms, 32 k-points, light settings): 61 s (bands at 20 k-points) and 93 s (bands at 28 k-points) on 16 vCPUs (AMD EPYC).", "BoltzTraP2, band interpolation and Boltzmann transport (4 atoms, 5 bands, 218 irreducible k-points): 10 s on 4 vCPUs (AMD EPYC).", "BoltzTraP2, band interpolation and search for valleys (4 atoms, 5 bands, 218 irreducible k-points): 9 s on 4 vCPUs (AMD EPYC).", "Together these used 55 vCPU-minutes."]}}